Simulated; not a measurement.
{"formula": "K3SbBr2F6", "space_group": "C2/m", "property": "effective masses", "method": {"name": "r²SCAN without spin–orbit coupling or phonons, as the bare bands' conductivity masses, averaged over each edge's carriers at 300 K", "program": "The DFT code and BoltzTraP2 26.3.1", "known_error": "We have no test on bands as narrow as its holes', whose masses depend strongly on the functional, and whose real carriers often hop as small polarons, while in our tests the electrons' masses of 12 semiconductors were 8% off HSE06's."}, "notes": ["A carrier's mass is the harmonic mean over directions.", "The distance to the next band is the least at one k-point, among the states within 0.1 eV of the edge.", "Spin–orbit coupling on its heavy atoms can change the masses markedly.", "Values are capped at 50 mₑ. A heavier mass is only rough, and the interpolation's noise can make it far too light.", "The remaining notes are on the crystal's structure and ground state.", "The gap of a halide in r²SCAN is typically 25 to 35% too narrow, by our tests."], "structure": {"cell": {"a": 15.821, "b": 7.642, "c": 4.993, "beta": 93.89}, "sites": [["K", "2a", 0, 0, 0], ["K", "4f", 0.25, 0.25, 0.5], ["Sb", "2d", 0, 0.5, 0.5], ["Br", "4i", 0.1972, 0, -0.0044], ["F", "4i", 0.386, 0, 0.6023], ["F", "8j", 0.0301, 0.3208, 0.75]], "relaxed_in": "r²SCAN", "starting_structure": "a calculated one from the Alexandria database"}, "values": {"electron_mass_mₑ": 1.2, "electron_masses_by_direction_mₑ": {"at 7° from c": 1.1, "along b": 1.2, "at 7° from the normal to the bc plane": 1.3}, "electron_density_of_states_mass_mₑ": 1.1, "effective_density_of_conduction_states_at_300_K_per_cm3": 2.8e+19, "conduction_bottom_at": "Γ", "distance_to_the_next_conduction_band_eV": 2.26, "hole_mass_mₑ": 4.6, "hole_masses_by_direction_mₑ": {"along b": 1.9, "along c": 7.4, "normal to the bc plane": "over 50"}, "hole_density_of_states_mass_mₑ": 6.1, "effective_density_of_valence_states_at_300_K_per_cm3": 3.8e+20, "valence_top_at": "Γ", "distance_to_the_next_valence_band_eV": 0.27}, "ground_state": {"method": "r²SCAN", "program": "dft", "energy_above_hull_meV_per_atom": 61, "magnetic_order": "none"}, "notes_on_the_results": {"notes": ["Holes, whose edge lies at Γ: 1.92 mₑ along b, 7.41 along c and 340 normal to the bc plane, with a harmonic mean of 4.55. Their density-of-states mass, with all bands and valleys, is 6.11 mₑ. At the edge's own wavevector, the next band lies 0.41 eV lower. Among the states within 0.1 eV of the edge, that vertical distance falls to about 0.27 eV."]}, "run_times": {"this_property": ["r²SCAN single point with band energies, 5 runs (12 atoms, 36 k-points): from 9 s (bands at 129 k-points) to 16 s (bands at 320 k-points) on 16 vCPUs (Intel Xeon), summing to 65 s.", "BoltzTraP2, band interpolation and Boltzmann transport (12 atoms, 3 bands, 448 irreducible k-points): 5 s on 4 vCPUs (AMD EPYC).", "Together these used 18 vCPU-minutes."]}}